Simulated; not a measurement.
{"formula": "YRhBi", "space_group": "Pnma", "property": "orbital make-up of the electronic states", "method": {"name": "r²SCAN, with Löwdin's projections of the states", "program": "our DFT code", "known_error": "In our tests on 61 crystals, our DFT code and VASP agreed within 0.05 eV on a centre and 1 point on a share nine times in ten, but another choice of orbitals often changes a share by 10 to 60% of itself, and typically moves a centre by 0.1 eV, or by 0.3 for an early metal's d and 0.7 for a metal's p."}, "notes": ["Our DFT code projects the states on free atoms' orbitals, made orthogonal by Löwdin's method, and our own script averages over energy, so counts and shares are approximate.", "A shell's centre is the mean energy of the middle 80% of its filled states, over all its element's atoms, and its marks are the means around their 10% and 90% points. Its count includes its share of the bonds, so a formally empty shell has one too.", "Energies are from the Fermi level, and states are counted down to −12 eV, or −17 for Y 4d, Bi 6s and Bi 6p. A shell may have gaps between its marks, so its centre is a mean and needn't be a level. Weight in a distant band can pull a mark far out, and the centre too.", "Densities of states are of both spins, and are converged to about 5%, except beside narrow peaks and in dips. Those at the Fermi level are averaged over about 0.1 eV, so beside a steep edge they take in its tail.", "The rest of the states lies in shells that aren't named, such as most elements' outer s, or in no orbital, as between the atoms. Most metals' empty p shells aren't projected on, so their neighbours' counts and shares take in part of that weight.", "The d shell of Y is wide enough to take in part of the neighbours' states, so its weight in the filled states and at the Fermi level can be too high.", "These states are calculated without spin–orbit coupling, which would split Bi 6p."], "caution": "The crystal's structure or ground state is in some doubt; see the notes after the results.", "values": {"filled_shells": {"Y 4d": {"electrons_per_atom": 2.0, "centre_eV": -2.34, "lower_mark_eV": null, "upper_mark_eV": -0.4}, "Rh 4d": {"electrons_per_atom": 8.5, "centre_eV": -2.23, "lower_mark_eV": -3.9, "upper_mark_eV": -0.9}, "Bi 6s": {"electrons_per_atom": 1.6, "centre_eV": -11.63, "lower_mark_eV": -12.1, "upper_mark_eV": -8.9}, "Bi 6p": {"electrons_per_atom": 3.5, "centre_eV": -3.48, "lower_mark_eV": -5.1, "upper_mark_eV": -0.8}}, "states_at_the_fermi_level_per_eV_per_atom": 0.49, "mean_states_per_eV_per_atom_in_ranges_from_the_fermi_level": {"−1.5 to 0 eV": 0.75, "−0.3 to 0 eV": 0.57, "0 to 0.3 eV": 0.44, "0 to 1.5 eV": 0.47}, "shares_at_the_fermi_level_percent": {"Rh 4d": 35, "Y 4d": 33, "Bi 6p": 23, "Bi 6s": 2, "the rest": 7}, "states_at_the_fermi_level_per_eV_per_atom_of_its_element": {"Y 4d": 0.48, "Rh 4d": 0.51, "Bi 6s": 0.028, "Bi 6p": 0.33}}, "structure": {"cell": {"a": 7.249, "b": 4.682, "c": 7.933}, "sites": [["Y", "4c", 0.011, 0.25, 0.1997], ["Rh", "4c", 0.2944, 0.25, 0.9224], ["Bi", "4c", 0.1891, 0.25, 0.5925]], "relaxed_in": "r²SCAN", "starting_structure": "a calculated one from the Alexandria database"}, "ground_state": {"method": "r²SCAN", "program": "our DFT code", "energy_above_hull_meV_per_atom": 39, "magnetic_order": "none"}, "notes_on_the_results": {"notes": ["Part of Y 4d lies far down, among the s bands, which pull its lower mark down to −7.2 eV, so that isn't given as a value.", "Within 1.5 eV of the Fermi level the density of states, per eV and atom and averaged over about 0.1 eV, is highest (1.05) at +1.15 eV. Within 1.5 eV of the Fermi level it is lowest (0.23) at +0.75 eV.", "The remaining notes are on the crystal's structure and ground state.", "The crystal lies 39 meV per atom above another structure of this formula, one from our own calculations in space group F-43m."]}, "run_times": {"this_property": ["Our DFT code, r²SCAN single point with density of states (12 atoms, 200 k-points, 1,134-point k-mesh for the density of states): 51 s on 16 vCPUs (Intel Xeon)."]}}